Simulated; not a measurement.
{"formula": "NaMgHg2F8", "space_group": "C2/m", "property": "relaxed structure and formation energy", "method": {"name": "r²SCAN", "program": "dft", "known_error": "On oxides and halides in our tests, it missed measured formation enthalpies by 0.07 eV per atom and volumes by 1% on average. Its competing phases and elements may have used any of our builds. Put on one zero, their energies agreed within 0.13 meV per atom in nine of ten, but about one magnetic run in fifty ended in another state."}, "notes": ["The values with spin–orbit coupling rest on a further run, with no atom moved and the spins started along c. All the others leave it out.", "The hull is built from a list of measured and predicted phases of these elements, in the same method. Most of those were relaxed by a learned potential and then loosely by DFT, which in a few left the potential's cell as it was.", "The states at the Fermi level are averaged over about 0.1 eV.", "A label such as F1 counts that element's sites, in the structure's order.", "The formation energy is relative to bcc Na, hcp Mg, solid Hg and F₂ molecules.", "Our list of phases has no other structure of this formula, so none was compared.", "Without a U, r²SCAN can turn an insulating oxide or halide with moments into a metal.", "r²SCAN can give a metal moments that are too large, or that the real one lacks, and can choose the wrong order."], "caution": "Some of these results are doubtful; see the notes after them.", "structure": {"cell": {"a": 7.121, "b": 6.861, "c": 7.056, "beta": 93.71}, "sites": [["Na", "2a", 0, 0, 0], ["Mg", "2c", 0, 0, 0.5], ["Hg", "4i", 0.4895, 0, 0.7438], ["F", "4i", 0.2813, 0, 0.5081], ["F", "4i", 0.3091, 0, 0.0196], ["F", "8j", 0.0036, 0.1852, 0.7189]], "relaxed_in": "r²SCAN", "before_relaxation": {"source": "a calculated one from the Alexandria database", "space_group": "P-1", "cell": {"a": 4.92, "b": 5.131, "c": 7.186, "alpha": 87.17, "beta": 87.86, "gamma": 87.85}, "sites": [["Na", "1a", 0, 0, 0], ["Mg", "1b", 0, 0, 0.5], ["Hg", "2i", 0.4899, 0.4914, 0.2558], ["F", "2i", 0.1818, 0.8138, 0.72], ["F", "2i", 0.1862, 0.8174, 0.2834], ["F", "2i", 0.2834, 0.2803, 0.4917], ["F", "2i", 0.3109, 0.308, 0.9826]]}}, "values": {"formation_energy_eV_per_atom": -2.25, "energy_above_hull_meV_per_atom": 65, "cohesive_energy_eV_per_atom": 3.15, "band_gap_eV": 0.0, "states_at_fermi_level_per_eV_per_atom": 0.3, "unenhanced_sommerfeld_coefficient_mJ_per_K2_per_mol_of_atoms": 0.7, "density_g_per_cm3": 5.8, "volume_Å3_per_atom": 14.34, "magnetic_order": "ferromagnetic", "kind_of_order_is_decided_in_this_method": false, "net_moment_μB_per_formula_unit": 1.0, "formation_energy_with_spin_orbit_eV_per_atom": -2.25, "band_gap_with_spin_orbit_eV": 0.0, "states_at_fermi_level_with_spin_orbit_per_eV_per_atom": 0.31, "dimensions_of_bonding": 3, "is_polar": false, "nearest_neighbours_Å": {"Mg–F": 2.0, "Hg–F": 2.13, "Na–F": 2.2}, "neighbours": {"Na": "6 F (2 at 2.20 and 4 at 2.36 Å)", "Mg": "6 F at 2.00 Å [MgF₆ octahedron, angles 79 to 101°]", "Hg": "6 F at 2.13 to 2.49 Å", "F1": "1 Mg at 2.00 Å and 2 Hg at 2.16 and 2.49 Å", "F2": "2 Hg at 2.13 and 2.40 Å and 1 Na at 2.20 Å", "F3": "1 Mg at 2.00 Å, 1 Hg at 2.17 Å and 1 Na at 2.36 Å"}, "shortest_distances_of_other_pairs_Å": {"Hg–Hg": 3.45, "Na–Mg": 3.53, "Mg–Hg": 3.79, "Na–Hg": 3.88}, "lowest_mixture_of_other_formulas": [{"formula": "NaHgF4", "space_group": "I4/mcm", "share_of_atoms": 0.5, "formation_energy_eV_per_atom": -1.907, "structure_is_by_analogy": true}, {"formula": "HgF2", "space_group": "Fm-3m", "share_of_atoms": 0.25, "formation_energy_eV_per_atom": -1.614, "structure_is_from": "the Materials Project"}, {"formula": "MgF2", "space_group": "P4_2/mnm", "share_of_atoms": 0.25, "formation_energy_eV_per_atom": -3.835, "structure_is_from": "the Materials Project"}], "energy_above_that_mixture_meV_per_atom": 65}, "notes_on_the_results": {"notes": ["DFT reaches this structure both by itself and after a learned potential has taken the relaxation's first steps. No distortion of lower symmetry was looked for, except any that an order of spins or orbitals brings, so the crystal may be unstable against one.", "The crystal's relaxation began in space group P-1 with 12 atoms in the primitive cell, and ended within 0.03 Å of the higher symmetry of space group C2/m.", "Through its 6 F, Na shares edges with 2 Mg, and corners with 8 Hg. Through its 6 F, Mg shares edges with 2 Na, and corners with 8 Hg. Through its 6 F, Hg shares edges with 2 Hg, and corners with 4 Na and 4 Mg.", "The magnetic order is undecided, since the lowest states are too close to rank with confidence.", "Its Fermi level lies about 0.2 eV below a gap of about 2.7 eV, with 1 hole between them for every 12 atoms."]}, "run_times": {"relaxation_and_ground_state": ["The learned potential PET-MAD, first guess at the structure, which DFT may not use (12 atoms): 12 s on 4 vCPUs (Intel Xeon).", "r²SCAN single point, 3 runs (12 atoms): from 15 s (108 k-points, light settings) to 25 s (60 k-points, spin-polarised) on 4 vCPUs (Intel Xeon), summing to 64 s.", "r²SCAN single point, 15 runs (spin-polarised, light settings): from 4 s (12 atoms, 108 k-points) to 19 s (24 atoms, 56 k-points) on 16 vCPUs, summing to 2.9 min.", "r²SCAN relaxation, 9 runs: from 15 s (12 atoms, 490 k-points, spin-polarised, 2 steps) to 1.9 min (24 atoms, 270 k-points, spin-polarised, 2 steps) on 16 vCPUs, summing to 7.9 min.", "r²SCAN single point with band energies, 2 runs (12 atoms, 540 k-points, spin-polarised): 52 s (bands at 51 k-points) and 55 s (bands at 648 k-points) on 16 vCPUs (Intel Xeon).", "r²SCAN single point with density of states (12 atoms, 108 k-points, 864-point k-mesh for the density of states, spin-polarised): 21 s on 16 vCPUs (Intel Xeon).", "r²SCAN+SOC single point with density of states (12 atoms, 108 k-points, 864-point k-mesh for the density of states): 2.4 min on 16 vCPUs (Intel Xeon).", "Together these used 4.2 vCPU-hours."]}}